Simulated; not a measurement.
{"material": "AlN with Ca on 33.3% of the cation sites and Ta on 16.7% of the cation sites, stress-free", "series": ["AlN with 16 X on cation sites and 8 Ta on cation sites, in a cell of 48 formula units, stress-free: the element X changes", "AlN with 16 Ca on cation sites and 8 X on cation sites, in a cell of 48 formula units, stress-free: the element X changes", "AlN with 2n Ca on cation sites and n Ta on cation sites, in a cell of 48 formula units, stress-free: the number n changes"], "method": "Plane-wave PAW DFT in our DFT code, with static nuclei, in a neutral periodic cell of 48 formula units, Al24Ca16Ta8N48. Structures were searched with the learned potential PET-MAD, which also proposed the steps, and relaxed on r²SCAN+rVV10's forces at the k-point (¼, ¼, ¼). Values in r²SCAN, PBEsol and LDA are each relaxed again in that functional, on its own lattice, and HSE06's are single points on the r²SCAN+rVV10 structures. Energies, gaps and charges are taken on four k-points that include Γ, after a search for lower electronic states, which also tries spin in the main method, and in the others if the gap is narrow. A gap is between the last filled and the first empty level there, a defect's included. The smooth cutoff is centred at 570 eV, or 510 eV in HSE06. The cell's size and c/a are free, and it keeps its hexagonal or cubic shape. The cations are in one fixed quasi-random arrangement. Coordinations are Hoppe's effective ones, with their weighted bond lengths. The layered structure is the wurtzite's own cell, relaxed with each column's mean buckling held at zero, so it needn't be a minimum. Rock salt and zinc blende have a quasi-random arrangement of their own. Two cells' levels are lined up by the mean electrostatic potential at their N atoms. There is no vibrational, surface or interface energy.", "known_errors": ["The checks against measurements give mean differences, for r²SCAN+rVV10 unless another method is named. Our marks were set beforehand. A value's is in brackets, and changes between compositions or stresses have to be within 50% of their size, with 80% going the right way.", "The lattice constant a, against AlScN and GaScN films: 0.8% off on 13 values (mark 1%); the changes are 31% off; 9 of 9 go the right way. This met our marks.", "The ratio c/a, against AlScN, AlBN, GaScN and ZnMgO films: 0.9% off on 20 values (mark 1.5%); the changes are 33% off; 12 of 12 go the right way. This met our marks.", "The HSE06 gap, against AlScN, AlBN, AlYN and ZnMgO films: 12% off on 13 values (mark 10%); the changes are 39% off; 7 of 8 go the right way. This missed our marks.", "The dopant's share past which rock salt is lower than wurtzite, against where it first appears in films: 33% off on 4 values (mark 25%). This missed our marks. It's 49% against 35 to 40% in AlScN, 37% against 58% in ZnMgO, and 19% against 30% in AlCrN.", "Other dopants weren't checked, nor the effects of vacancies or strain.", "VASP's r²SCAN+rVV10 differs by 1% on 7 energies (of 339 meV per formula unit on average).", "In undoped crystals, on 33 energies (of 350 meV per formula unit on average), the differences from the RPA are 3% for r²SCAN+rVV10, 5% for r²SCAN, 9% for PBEsol, 6% for LDA and 4% for HSE06.", "A doped cell's stress-free phases are searched twice, the second time harder. So a lower form may remain.", "Another quasi-random arrangement of the dopants changed 36 energies between phases by 5% on average, and 27 meV per formula unit at most."], "energy_over_the_wurtzite_phase_meV_per_formula_unit": {"layered hexagonal (held flat)": {"r²SCAN+rVV10": 80.8, "r²SCAN": 88.3, "PBEsol": 48.4, "LDA": 39.3, "HSE06": 78.4, "methods_agree_on_the_sign": "yes"}, "rock salt": {"r²SCAN+rVV10": 53.8, "r²SCAN": 88.1, "PBEsol": 12.5, "LDA": -7.5, "HSE06": 71.6, "methods_agree_on_the_sign": "no"}, "zinc blende": {"r²SCAN+rVV10": 70.7, "r²SCAN": 67.9, "PBEsol": 68.2, "LDA": 76.0, "HSE06": 68.7, "methods_agree_on_the_sign": "yes"}}, "lowest_of_these": {"r²SCAN+rVV10": "wurtzite", "r²SCAN": "wurtzite", "PBEsol": "wurtzite", "LDA": "rock salt", "HSE06": "wurtzite"}, "changes": {"from": "AlN, stress-free", "the layered hexagonal (held flat) phase's energy over the wurtzite phase's, in meV per formula unit": {"r²SCAN+rVV10": -136.6, "r²SCAN": -139.1, "PBEsol": -136.3, "LDA": -141.9, "HSE06": -137.5, "methods_agree_on_the_sign": "yes"}, "the rock salt phase's energy over the wurtzite phase's, in meV per formula unit": {"r²SCAN+rVV10": -247.1, "r²SCAN": -254.1, "PBEsol": -196.2, "LDA": -201.5, "HSE06": -218.8, "methods_agree_on_the_sign": "yes"}, "the zinc blende phase's energy over the wurtzite phase's, in meV per formula unit": {"r²SCAN+rVV10": 22.8, "r²SCAN": 19.6, "PBEsol": 23.7, "LDA": 30.9, "HSE06": 16.4, "methods_agree_on_the_sign": "yes"}, "the wurtzite phase's gap, in eV": {"r²SCAN+rVV10": -3.07, "r²SCAN": -3.05, "PBEsol": -2.56, "LDA": -2.92, "HSE06": -3.07, "methods_agree_on_the_sign": "yes"}, "the wurtzite phase's last filled and first empty levels, in eV": {"HSE06": [1.48, -1.6]}}, "phases": {"wurtzite": {"search": "PET-MAD relaxed 59 starts, of which 57 kept this phase, and r²SCAN+rVV10 refined 4.", "r²SCAN+rVV10": {"a_A": 3.422, "c_A": 5.104, "c_over_a": 1.491, "mean_u": 0.3973, "least_and_most_buckling_of_a_column_A": [0.13, 0.91], "volume_per_cation_site_A3": 25.88, "by_element": {"Al": {"coordination": 3.7, "bond_A": 1.907, "bader_charge_e": 2.48}, "Ta": {"coordination": 4.0, "bond_A": 1.967, "bader_charge_e": 2.45}, "Ca": {"coordination": 4.1, "bond_A": 2.313, "bader_charge_e": 1.43}, "N": {"coordination": 3.0, "bond_A": 1.951, "bader_charge_e": -2.12}}}, "r²SCAN": {"a_A": 3.427, "c_A": 5.132}, "PBEsol": {"a_A": 3.427, "c_A": 5.081}, "LDA": {"a_A": 3.403, "c_A": 4.994}, "gap_eV": {"r²SCAN+rVV10": 1.82, "r²SCAN": 1.85, "PBEsol": 1.55, "LDA": 1.5, "HSE06": 2.56}}, "layered hexagonal (held flat)": {"r²SCAN+rVV10": {"a_A": 3.638, "c_A": 4.376, "c_over_a": 1.203, "mean_u": 0.5, "least_and_most_buckling_of_a_column_A": [0.0, 0.0], "volume_per_cation_site_A3": 25.08, "by_element": {"Al": {"coordination": 4.0, "bond_A": 1.96, "bader_charge_e": 2.48}, "Ta": {"coordination": 4.6, "bond_A": 2.025, "bader_charge_e": 2.51}, "Ca": {"coordination": 4.8, "bond_A": 2.307, "bader_charge_e": 1.42}, "N": {"coordination": 3.7, "bond_A": 2.03, "bader_charge_e": -2.13}}}, "r²SCAN": {"a_A": 3.651, "c_A": 4.379}, "PBEsol": {"a_A": 3.641, "c_A": 4.359}, "LDA": {"a_A": 3.606, "c_A": 4.323}, "gap_eV": {"r²SCAN+rVV10": 1.75, "r²SCAN": 1.8, "PBEsol": 1.46, "LDA": 1.4, "HSE06": 2.45}, "last_filled_and_first_empty_levels'_shifts_from_the_wurtzite_phase_eV": {"HSE06": [-0.33, -0.43]}}, "rock salt": {"search": "PET-MAD relaxed 51 starts, of which 51 kept this phase, and r²SCAN+rVV10 refined 3.", "r²SCAN+rVV10": {"a_A": 4.483, "volume_per_cation_site_A3": 22.52, "by_element": {"Al": {"coordination": 4.5, "bond_A": 1.998, "bader_charge_e": 2.48}, "Ta": {"coordination": 5.0, "bond_A": 2.062, "bader_charge_e": 2.56}, "Ca": {"coordination": 5.5, "bond_A": 2.384, "bader_charge_e": 1.43}, "N": {"coordination": 3.9, "bond_A": 2.059, "bader_charge_e": -2.14}}}, "r²SCAN": {"a_A": 4.501}, "PBEsol": {"a_A": 4.468}, "LDA": {"a_A": 4.424}, "gap_eV": {"r²SCAN+rVV10": 1.8, "r²SCAN": 1.86, "PBEsol": 1.38, "LDA": 1.31, "HSE06": 2.54}, "last_filled_and_first_empty_levels'_shifts_from_the_wurtzite_phase_eV": {"HSE06": [-0.37, -0.39]}}, "zinc blende": {"search": "PET-MAD relaxed 59 starts, of which 59 kept this phase, and r²SCAN+rVV10 refined 3.", "r²SCAN+rVV10": {"a_A": 4.722, "volume_per_cation_site_A3": 26.32, "by_element": {"Al": {"coordination": 3.8, "bond_A": 1.911, "bader_charge_e": 2.47}, "Ta": {"coordination": 3.9, "bond_A": 1.951, "bader_charge_e": 2.42}, "Ca": {"coordination": 3.9, "bond_A": 2.317, "bader_charge_e": 1.44}, "N": {"coordination": 3.0, "bond_A": 1.949, "bader_charge_e": -2.12}}}, "r²SCAN": {"a_A": 4.732}, "PBEsol": {"a_A": 4.722}, "LDA": {"a_A": 4.68}, "gap_eV": {"r²SCAN+rVV10": 1.32, "r²SCAN": 1.37, "PBEsol": 1.04, "LDA": 1.0, "HSE06": 1.97}, "last_filled_and_first_empty_levels'_shifts_from_the_wurtzite_phase_eV": {"HSE06": [0.01, -0.58]}}}, "r²SCAN+rVV10_structure_of_the_wurtzite_phase": {"cell_A": [[10.266, 0.0, 0.0], [0.0, 11.855, 0.0], [0.0, 0.0, 10.208]], "fractional_positions": {"Al": "0.9844 0.0112 0.0029; 0.1486 0.2428 0.9935; 0.9941 0.0017 0.5133; 0.1549 0.2583 0.4995; 0.9940 0.1657 0.7561; 0.1419 0.4086 0.7659; 0.0024 0.6767 0.2833; 0.9876 0.4668 0.5182; 0.9617 0.6567 0.6842; 0.3436 0.1744 0.2704; 0.5164 0.4223 0.2658; 0.5046 0.2573 0.5039; 0.5161 0.9281 0.2853; 0.4994 0.9658 0.7493; 0.8303 0.2420 0.9877; 0.6726 0.0072 0.5127; 0.8343 0.2510 0.5106; 0.6722 0.1691 0.7551; 0.8276 0.3975 0.7575; 0.6764 0.4906 0.9928; 0.8330 0.9274 0.2781; 0.6892 0.4794 0.5055; 0.8303 0.7530 0.4805; 0.6901 0.6279 0.7536", "Ta": "0.9975 0.1641 0.2536; 0.1756 0.7632 0.4805; 0.1392 0.8996 0.7765; 0.3206 0.1796 0.7376; 0.3514 0.6705 0.2637; 0.3246 0.6582 0.7573; 0.6651 0.1669 0.2595; 0.6807 0.6656 0.2527", "Ca": "0.1519 0.4264 0.2158; 0.9744 0.5231 0.9475; 0.1405 0.7396 0.0192; 0.1755 0.9357 0.2258; 0.3475 0.0098 0.9930; 0.5035 0.2614 0.9900; 0.3330 0.0056 0.4924; 0.4993 0.4364 0.7357; 0.3249 0.4897 0.9965; 0.5266 0.7272 0.9654; 0.3212 0.4793 0.4873; 0.5324 0.7450 0.5344; 0.6667 0.9948 0.0025; 0.8490 0.4275 0.2265; 0.8700 0.7492 0.0138; 0.8235 0.9002 0.7470", "N": "0.9723 0.0129 0.2018; 0.1688 0.2135 0.1866; 0.9955 0.1603 0.4474; 0.1227 0.4000 0.4368; 0.0189 0.0121 0.6971; 0.1441 0.2537 0.6883; 0.9926 0.1649 0.9459; 0.1355 0.3916 0.9503; 0.9931 0.5695 0.1615; 0.1760 0.7395 0.2555; 0.0054 0.6702 0.4815; 0.1315 0.9161 0.4464; 0.9854 0.4899 0.7042; 0.2477 0.7915 0.6546; 0.0395 0.7529 0.8068; 0.1452 0.9337 0.9632; 0.3767 0.0212 0.2371; 0.5058 0.2567 0.2254; 0.3280 0.2079 0.4547; 0.5350 0.4073 0.4512; 0.3238 0.0163 0.7234; 0.4990 0.2341 0.6912; 0.3047 0.1918 0.9195; 0.5188 0.4395 0.9526; 0.3606 0.5105 0.2365; 0.5184 0.7607 0.2256; 0.3423 0.6737 0.4472; 0.5306 0.9249 0.4640; 0.2789 0.5023 0.7179; 0.5074 0.6590 0.7340; 0.3141 0.6730 0.9421; 0.5034 0.9045 0.9059; 0.6741 0.0042 0.2349; 0.8301 0.2311 0.1897; 0.6755 0.1717 0.4512; 0.8381 0.4002 0.4536; 0.6541 0.0242 0.6903; 0.8376 0.2412 0.6949; 0.6839 0.1719 0.9342; 0.8182 0.3930 0.9479; 0.6543 0.5134 0.1882; 0.8459 0.7673 0.2603; 0.6936 0.6339 0.4305; 0.8357 0.9275 0.4673; 0.7027 0.4846 0.6840; 0.7986 0.7219 0.6557; 0.7285 0.6314 0.9321; 0.8532 0.9221 0.9641"}}, "run_times": ["one phase's search with PET-MAD, and its r²SCAN+rVV10 relaxations in our DFT code, 6 runs (96 atoms): 181 to 751 s each on 8 vCPUs (AMD EPYC, Intel Xeon).", "one route's r²SCAN+rVV10 relaxations and elastic bands in our DFT code, with starts and steps from PET-MAD (96 atoms): 2,481 s on 8 vCPUs (Intel Xeon).", "r²SCAN+rVV10 single points in our DFT code, with a search for lower electronic states and Bader charges (96 atoms): 884 s on 8 vCPUs (Intel Xeon).", "the phases, bands and saddle relaxed again in r²SCAN, in our DFT code, with steps from PET-MAD (96 atoms): 1,724 s on 8 vCPUs (Intel Xeon).", "r²SCAN single points in our DFT code, with a search for lower electronic states (96 atoms): 367 s on 8 vCPUs (Intel Xeon).", "the phases, bands and saddle relaxed again in PBEsol, in our DFT code, with steps from PET-MAD (96 atoms): 231 s on 8 vCPUs (AMD EPYC).", "PBEsol single points in our DFT code, with a search for lower electronic states (96 atoms): 95 s on 8 vCPUs (Intel Xeon).", "the phases, bands and saddle relaxed again in LDA, in our DFT code, with steps from PET-MAD (96 atoms): 301 s on 8 vCPUs (Intel Xeon).", "LDA single points in our DFT code, with a search for lower electronic states (96 atoms): 73 s on 8 vCPUs (AMD EPYC).", "HSE06 single points in our DFT code, with a search for lower electronic states (96 atoms): 2,279 s on 16 vCPUs (Intel Xeon)."]}